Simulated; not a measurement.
{"film": "Mo", "face": "Mo(110)", "precursor": "Mo(CH2CHCHCH2)3", "co_reactants": ["HCHO"], "about": "A calculated cycle of thermal atomic layer deposition (ALD), in growth on one face of the film itself, so it says nothing of nucleation on another material. Its values are calculated, and use a measurement only where they say so. The precursor and the process may never have been tried, and volatility wasn't calculated. * marks an adsorbed species, (g) a gas and (s) a solid. Formulas show which atoms are joined, and no multiple bonds.", "caveat": "In rev-vdW-DF2's tests of this slab with Cl, CO and an adatom, a finer k-mesh than the energies' moved an energy of adsorption by up to 0.03 eV (1.5%), a wider cell (where the site was the same) by 0.02 eV (0.8%), and more held layers by 0.02 eV (0.9%), where the percentages are of those energies' mean size.", "series": ["Thermal ALD on Mo(110) with HCHO, in which the metal's precursor changes", "Thermal ALD on Mo(110) from Mo(CH2CHCHCH2)3, in which the co-reactant changes", "Thermal ALD from Mo(CH2CHCHCH2)3 and HCHO, in which the film or its face changes"], "conditions": "Mo(CH2CHCHCH2)3 at 10 Pa for 2 s, then HCHO at 100 Pa for 10 s, each followed by 5 s in vacuum.", "method": {"slab": "The slab was cut from the crystal at rev-vdW-DF2's lattice (a = 3.149 Å), and is 6.7 Å thick, with its lowest 50% of atoms held.", "dft": "Plane-wave PAW DFT in our DFT code. Each adsorbed fragment and each step was calculated alone on a slab about 11 to 14 Å wide. Learned potentials proposed poses and paths, and rev-vdW-DF2 gave the structures and the adsorbates' harmonic vibrations. r²SCAN+rVV10, optB88-vdW and RPBE are single points on those. optB88-vdW is close kin to rev-vdW-DF2, so their agreement shows little. RPBE has no dispersion, and can leave a molecule unbound on those structures, which acts as a false barrier to its landing, so its kinetics means little for bulky precursors.", "network": "The steps were listed by rule: the loss of each ligand, the scissions of small fragments, chosen transfers of H and of ligands, and the ways to volatile products. A step outside that list may be faster. A metal complex or silane that any of our cycles doses is taken only in the pose in which it lands, even where a step makes it on the face. Some have a form that is lower by 0.2 to about 2 eV, so such a step can be far too slow. A larger ligand breaks down only by the one or two routes that a rough search with the learned potential PET-MAD found easiest, and takes H in one order. That choice matters: for one Ru precursor, adding other cycles' carbon fragments cut the growth 7 to 600 times, and the precursor's own deposition thousands of times.", "rates": "Harmonic transition-state theory, on the adsorbates' own modes less a saddle's lowest, with those under 50 cm⁻¹ raised to that, and ideal gases with their full entropy. There's no tunnelling, and equivalent paths count once. Diffusion and a molecule's landing in its adsorbed state are assumed to have no barrier. An atom joins or leaves a solid, with no barrier, as a bare adatom. On a flat face a lone one usually lies well above the solid, so the last ligand may leave more easily at a real step or island. A metal atom can also do so with one of the face's O, as at a kink, and in a further run with one halogen. Either can give etching, which may or may not be real. Where DFT's layers of a compound film's own elements, or of Al or Zn, gather into islands, atoms also pass straight between those and the solids, which can speed etching as well as growth, though a step's values are a lone adatom's. Other atoms first have to leave theirs.", "simulation": "Our own mean-field rate equations, with 15 sites a nm² and nothing fitted to measurements, ran from the clean face for up to 100 cycles. Residues can go on building up for thousands, so even a growth that isn't marked as still changing may later fall, or stop. By-products never return, one with a metal, Si or B but no C or H leaves no faster than its vapour pressure in that functional allows (where it isn't also a reactant, and the calculated solids and 100 Pa of O2 can make it up; RPBE's is often many powers of ten above the others', and can give false etching), and the face keeps its structure. In a cycle, residues stay on top and block the face, and a solid that their chemical potentials favour is only noted. The precursor was also run by itself, on the steps that all its cycles on this face share, and once more with its metal's carbides, nitrides, oxides and phosphides free to grow and one atomic layer of the film within reach. Any carbon of its own can also become graphite, with no barrier, in a third such run, and in no other. In those three its own O, and its N except on a nitride, are crowded as its other fragments are. No other solid has a surface of its own, so the model can miss the growth of an oxide that ends a real window. The cycles ended sooner only where they repeated exactly, or were very slow to integrate. Any others are marked as still changing if their deposit varied by over 5% plus 0.005 atoms a nm² in the last 30, unless they swing. A swing's mean can depend on the time steps. Bare foreign adatoms that are under 1e-20 a site name no solid, unless the face also holds islands of them, or bare carbon chains.", "crowding": "A fragment's binding weakens as in DFT's layers of it, or of one with the same two or more atoms other than H, and steeply beyond the densest, which a small cell can make too sharp for a large ligand. Any other, and NH3, is raised by the layer's spreading pressure times its van der Waals footprint, and if it's volatile by at most its binding. Any attraction in DFT's layers is left out, unless single atoms gather into islands. A gas with a calculated vapour pressure counts as volatile above 1e-4 Pa, a sharp switch that can itself start or stop the growth. Only this cycle's own layers lend their curves, so another cycle on this face may crowd the same fragment differently. A molecule that may lie on top of the layer takes almost no room, so one that evaporates slowly can pile up past a layer. A metal complex's saddle is raised as its reactants are, and any other by the mean of its two sides. There are no hydrogen bonds between unlike species, so NH3 and H2O are hindered too much. In 5678 of our rev-vdW-DF2 calculations of a fragment or a saddle in a layer of another, made after this rule was chosen, the mean rise was 0.52 eV, and 0.80 eV by this rule, whose mean error was 0.50 eV (77% of the rises' mean size). 40% of those layers were of O, CO, Cl or F, and 75% on pure metals. A full layer can jam, since a step's products need their whole size in it, which can give a false lack of growth. Growth can be very sensitive to those sizes: making one residue 7% smaller cut one cycle's a hundredfold, and giving fragments that differ only in H their own sizes, in place of one, moved some onsets by over 200 K, in several functionals alike. The model also assumes that H crowds only H, that bare metal atoms crowd only each other, that a co-reactant's own O, N, halogen, Si, B, Al or Zn species crowd only each other (but for O beside a halide or oxide precursor), and that all the rest crowd each other. In DFT's layers those groups do crowd each other. The assumption stands in for a real layer's defects and for reactions on top of it, so the groups' amounts can add up to more than a real face holds. One further run has a single group. Where a layer was calculated in two cells, and its lone fragment binds more strongly in the wider one than in the narrower, that gain is left out, as is any smaller repulsion."}, "checks_against_measurements": ["This model missed our pass mark against published processes (70% of each outcome right, and temperatures within 50 K, better than guessing their median and 75% in order). So did an earlier version, whose cases guided its changes. It ran at its own doses, on flat faces, and is fitted to no case, but wasn't built blind to any. Growth counted, self-limited or not, at any temperature that the paper tried, unless one foreign solid stayed favoured. The figures are rev-vdW-DF2's. Its new cases are too few for a pass. Of 6 processes that grew the metal, it grew it in 3, but all of those are just old cases with one more dose. In 6 that grew an oxide or a nitride, it grew no metal, but nothing else either. For 7 precursors, its temperatures of decomposition were a mean 219 K from the published ones (42% of the absolute temperature; +162 K with its sign), or 120 K (23%; +40 K) if their carbon can become graphite, against 85 K for guessing their median. Many of the published ones are only upper bounds, and one is disputed. On the old cases, which are no test of the changes, it grew the metal in 19 of the 24 that did (RPBE in 4, and rev-vdW-DF2 in 2 if every adsorbate crowds every other), and wrongly in 3 of the 11 that didn't. It was off by 78 K (16%; +58 K) in 18 lowest reported temperatures of growth, against 47 K for guessing, and by 267 K (50%; +255 K) in 8 of decomposition, or 126 K (24%; +37 K) with graphite, against 86 K. Temperatures outside 50 to 650 °C count as those ends, and without graphite 9 of the 15 precursors didn't decompose below 650 °C. Most of the processes that grew the metal burn the ligands of Ru, Rh or Ir, and none confirms the model's growth from a chloride, or of a silicide or an aluminide.", "Against the tabulated enthalpies of 26 whole reactions of 12 precursors (halides, carbonyls and RuO₄), for each molecule of precursor, the mean absolute error was 1.57 eV (47% of the mean size) in rev-vdW-DF2, 1.59 (47%) in r²SCAN+rVV10, 1.94 (57%) in optB88-vdW and 1.76 (52%) in RPBE. Every one was too far uphill in every method, so the methods' spread doesn't show this error. VASP repeated three of them in all but RPBE, and was a further 0.05 to 0.36 eV uphill (2% to 13% of the error). In rev-vdW-DF2, 93 differences between them of over 0.3 eV (5.1 on average) were 15% off, and 95% had the right sign. So rev-vdW-DF2 missed our pass mark (0.5 eV and 15%). For 3 that burn two precursors' ligands, the mean absolute error was 5.53 eV (8.9% of the mean size) in rev-vdW-DF2, 4.46 (7.1%) in r²SCAN+rVV10, 5.67 (9.1%) in optB88-vdW and 4.88 (7.8%) in RPBE. So rev-vdW-DF2 missed our pass mark (the same).", "Against 15 barriers of small molecules on Ru, Rh, Ir and NiAl, derived from measurements (three are those of functionals that match molecular beams, one of them RPBE), the mean absolute error was 0.41 eV (46% of the mean size) in rev-vdW-DF2, 0.50 (55%) in r²SCAN+rVV10, 0.35 (39%) in optB88-vdW and 0.16 (18%) in RPBE. On average rev-vdW-DF2 put the 7 from the gas 0.56 eV (77%) too low, the 5 splittings on the surface 0.29 eV (31%) too low and the 3 recombinations 0.28 eV (22%) too high. In rev-vdW-DF2, 29 differences between them of over 0.2 eV (0.87 on average) were 58% off, and 86% had the right sign. So rev-vdW-DF2 missed our pass mark (0.2 eV and 25%, with differences under 50% off and 85% right in sign). RPBE met it. Trends between faces are barely tested. No measured case had a halogen, a precursor or a large ligand, or was on Mo or a silicide.", "Against 9 binding energies of H, O and small molecules on Ru, Rh and Ir, derived from measurements, the mean absolute error was 0.33 eV (29% of the mean size) in rev-vdW-DF2, 0.49 (43%) in r²SCAN+rVV10, 0.33 (29%) in optB88-vdW and 0.29 (25%) in RPBE. In rev-vdW-DF2, all of them were too strong. RPBE's error is mostly that of NH₃ and two alkanes, which it binds too weakly or not at all. In rev-vdW-DF2, 7 differences between them of over 0.2 eV (0.61 on average) were 25% off, and 100% had the right sign. So rev-vdW-DF2 missed our pass mark (0.2 eV and 25%, with differences under 50% off and 85% right in sign). Trends between faces are barely tested. No measured case had a halogen, a precursor or a large ligand, or was on Mo or a compound."], "this_network": {"fragments": 47, "steps": {"with a saddle": 69, "with an estimated top": 2}, "layers": 11}, "how_steps_are_given": "Each functional's list is the reaction energy and the barrier (electronic, in eV), and log10 of the rate constant per second at 200, 300 and 400 °C. All are for the bare face, and count from reactants that lie apart, so crowding changes them. A rate is the constant times each reactant's coverage, and a landing's is for one site at its dose's pressure. The bonds and the prefactor are rev-vdW-DF2's, and the prefactor goes with the electronic barrier at 300 °C. The lists of fastest steps rank only scissions, chosen transfers and desorption, and not additions or most other reverse steps, which may be faster.", "cycle": {"simulation": "rev-vdW-DF2's at 500 °C", "outcome": "self-limited growth, with solid C favoured", "its last cycle's balance for each Mo atom, to two figures, without traces but with side reactions, which an endless supply of gas can make huge": "Mo(CH2CHCHCH2)3(g) + 1.2e+07 HCHO(g) → Mo(s) + 0.38 CH2CHCHCH2(g) + 28 CO2(g) + 20 C2H2(g) + 1.2e+07 CO(g) + 1.2e+07 H2(g) + 0.045 H2O(g)", "doubt": "For its gases to leave at 500 °C, the model's crowding has to weaken their binding: C2H2's by at least 1.3 eV. On a real face they may stay, or react in another way.", "route": "One closed route along that cycle's net flows, for one unit of Mo. Others run beside it, so its net reaction needn't be the balance.", "net": {"reaction": "Mo(CH2CHCHCH2)3(g) + 6 HCHO(g) → Mo(s) + 6 C2H2(g) + 6 CO(g) + 9 H2(g)", "electronic energy, and free energy at 200, 300 and 400 °C with each gas at 1 bar, in eV": {"rev-vdW-DF2": [15.59, 3.9, 1.9, -0.12], "r²SCAN+rVV10": [16.75, 5.05, 3.06, 1.04], "optB88-vdW": [15.01, 3.32, 1.32, -0.7], "RPBE": [13.43, 1.74, -0.26, -2.28]}, "agreement": "The functionals disagree on the sign at 300 °C, where they differ by up to 3.32 eV, or 203% of its mean size.", "by_other_methods": {"about": "Enthalpy at 298 K, partly from measurement. The gases and the solid's free atoms are in each method, in Gaussians, with rev-vdW-DF2's vibrations. The atoms condense by their elements' measured enthalpies of sublimation (CRC Handbook, 2000), and a compound forms from its elements in rev-vdW-DF2. It has no spin–orbit coupling, whose lowering of a heavy atom would put deposition further downhill. No rate or simulation uses it. Against the tabulated enthalpies of 12 reductions of gaseous halides and oxides by H₂, the mean absolute error was 0.46 eV (20% of the mean size) in ωB97M-V, 0.55 (23%) in ωB97M(2) and 0.35 (15%) in CCSD(T). So ωB97M-V missed our pass mark (0.5 eV and 15%). On the 26 reactions by which the slabs' methods were checked, the mean absolute error was 0.72 eV (21% of the mean size) in ωB97M-V, 0.85 (25%) in ωB97M(2) and 0.32 (9.4%) in CCSD(T). On the 3 that burn ligands, the mean absolute error was 1.68 eV (2.7% of the mean size) in ωB97M-V, 1.68 (2.7%) in ωB97M(2) and 0.32 (2.1%) in CCSD(T) (on the 1 that gave a value). No scored case had Rh or Ir.", "enthalpy_at_25_°C_eV": {"CCSD(T)": 10.5, "ωB97M-V": 10.67, "ωB97M(2)": 11.2}}}, "doses": [{"dose": "Mo(CH2CHCHCH2)3", "sum": "Mo(CH2CHCHCH2)3(g) → Mo(s) + 9 H2(g) + 6 C2*", "steps": [{"step": "Mo(CH2CHCHCH2)3(g) → Mo(CH2CHCHCH2)3*", "rev-vdW-DF2": [-6.94, 0.0, 3.7, 3.7, 3.6], "r²SCAN+rVV10": [-7.72, 0.0, 3.7, 3.7, 3.6], "optB88-vdW": [-6.38, 0.0, 3.7, 3.7, 3.6], "RPBE": [-3.65, 0.0, 3.7, 3.7, 3.6]}, {"step": "Mo(CH2CHCHCH2)3* → Mo(CH2CHCHCH2)2(CH2CHCCH2)* + H*", "rev-vdW-DF2": [-0.38, 0.52, 9.1, 9.9, 10.4], "r²SCAN+rVV10": [-0.42, 0.56, 8.7, 9.5, 10.1], "optB88-vdW": [-0.37, 0.55, 8.8, 9.6, 10.2], "RPBE": [-0.36, 0.55, 8.7, 9.6, 10.2], "bonds_at_the_saddle": "C–H 1.65 Å", "log10_prefactor": 14.4}, {"step": "Mo(CH2CHCHCH2)2(CH2CHCCH2)* → Mo(CH2CHCHCH2)2* + CH2CHCCH2*", "rev-vdW-DF2": [-0.36, 0.3, 10.4, 10.9, 11.2], "r²SCAN+rVV10": [-0.39, 0.3, 10.4, 10.9, 11.2], "optB88-vdW": [-0.43, 0.33, 10.1, 10.6, 11.0], "RPBE": [-0.52, 0.31, 10.3, 10.8, 11.1], "bonds_at_the_saddle": "Mo–C 3.28 Å", "log10_prefactor": 13.5}, {"step": "Mo(CH2CHCHCH2)2* → Mo(CH2CHCHCH2)(CH2CHCCH2)* + H*", "rev-vdW-DF2": [-0.32, 0.59, 8.1, 9.0, 9.6], "r²SCAN+rVV10": [-0.41, 0.62, 7.7, 8.7, 9.4], "optB88-vdW": [-0.28, 0.63, 7.7, 8.6, 9.3], "RPBE": [-0.23, 0.64, 7.5, 8.5, 9.2], "bonds_at_the_saddle": "C–H 1.67 Å", "log10_prefactor": 14.1}, {"step": "Mo(CH2CHCHCH2)(CH2CHCCH2)* → Mo(CH2CHCHCH2)* + CH2CHCCH2*", "rev-vdW-DF2": [-0.36, 0.72, 5.9, 7.2, 8.2], "r²SCAN+rVV10": [-0.39, 0.86, 4.4, 6.0, 7.2], "optB88-vdW": [-0.34, 0.63, 6.8, 8.0, 8.9], "RPBE": [-0.48, 0.67, 6.5, 7.7, 8.6], "bonds_at_the_saddle": "Mo–C 2.54 Å", "log10_prefactor": 13.6}, {"step": "Mo(CH2CHCHCH2)* → Mo(CH2CHCCH2)* + H*", "rev-vdW-DF2": [-0.16, 0.9, 5.3, 6.8, 7.8], "r²SCAN+rVV10": [-0.2, 0.96, 4.7, 6.3, 7.4], "optB88-vdW": [-0.14, 0.92, 5.1, 6.7, 7.7], "RPBE": [-0.09, 0.88, 5.5, 7.0, 8.0], "bonds_at_the_saddle": "C–H 1.66 Å", "log10_prefactor": 14.7}, {"step": "Mo(CH2CHCCH2)* → Mo* + CH2CHCCH2*", "rev-vdW-DF2": [-0.35, 0.26, 9.5, 10.0, 10.3], "r²SCAN+rVV10": [-0.37, 0.26, 9.5, 10.0, 10.3], "optB88-vdW": [-0.37, 0.22, 9.9, 10.3, 10.6], "RPBE": [-0.44, 0.19, 10.3, 10.6, 10.9], "bonds_at_the_saddle": "Mo–C 3.82 Å", "log10_prefactor": 12.3}, {"step": "CH2CHCCH2* → CH2CHCCH* + H*", "times": "3", "rev-vdW-DF2": [-0.73, 0.28, 11.3, 11.6, 11.9], "r²SCAN+rVV10": [-0.81, 0.28, 11.3, 11.6, 11.9], "optB88-vdW": [-0.67, 0.34, 10.6, 11.1, 11.5], "RPBE": [-0.69, 0.31, 11.0, 11.4, 11.7], "bonds_at_the_saddle": "C–H 1.49 Å", "log10_prefactor": 14.1}, {"step": "CH2CHCCH* → CHCHCCH* + H*", "times": "3", "rev-vdW-DF2": [-0.33, 0.51, 9.1, 9.9, 10.4], "r²SCAN+rVV10": [-0.38, 0.54, 8.8, 9.6, 10.2], "optB88-vdW": [-0.33, 0.54, 8.7, 9.5, 10.1], "RPBE": [-0.28, 0.55, 8.7, 9.5, 10.1], "bonds_at_the_saddle": "C–H 1.61 Å", "log10_prefactor": 14.3}, {"step": "CHCHCCH* → C2H2* + CHC*", "times": "3", "rev-vdW-DF2": [-0.95, 0.41, 8.9, 9.6, 10.1], "r²SCAN+rVV10": [-1.09, 0.4, 9.0, 9.7, 10.2], "optB88-vdW": [-0.95, 0.46, 8.4, 9.2, 9.8], "RPBE": [-0.97, 0.46, 8.4, 9.2, 9.8], "bonds_at_the_saddle": "C–C 1.85 Å", "log10_prefactor": 13.2}, {"step": "C2H2* → CHC* + H*", "times": "3", "rev-vdW-DF2": [-0.03, 1.07, 3.5, 5.3, 6.5], "r²SCAN+rVV10": [-0.08, 1.12, 3.0, 4.8, 6.1], "optB88-vdW": [-0.01, 1.1, 3.2, 5.0, 6.3], "RPBE": [0.01, 1.12, 3.0, 4.9, 6.2], "bonds_at_the_saddle": "C–H 1.69 Å", "log10_prefactor": 14.7}, {"step": "CHC* → C2* + H*", "times": "6", "rev-vdW-DF2": [-0.15, 1.0, 3.8, 5.5, 6.6], "r²SCAN+rVV10": [-0.21, 1.02, 3.6, 5.3, 6.5], "optB88-vdW": [-0.14, 1.05, 3.3, 5.1, 6.3], "RPBE": [-0.1, 1.05, 3.3, 5.0, 6.3], "bonds_at_the_saddle": "C–H 1.39 Å", "log10_prefactor": 14.3}, {"step": "2 H* → H2*, with no saddle by assumption", "times": "9", "note": "Many starts of H2* fell apart as they relaxed on the learned potential PET-MAD, so the simulation lets it split and rejoin with no saddle, beside any path that has one. DFT didn't test that.", "reaction_energy_eV": {"rev-vdW-DF2": 1.01, "r²SCAN+rVV10": 1.13, "optB88-vdW": 0.99, "RPBE": 0.95}}, {"step": "H2* → H2(g)", "times": "9", "rev-vdW-DF2": [0.4, 0.4, 10.5, 11.1, 11.6], "r²SCAN+rVV10": [0.49, 0.49, 9.5, 10.3, 10.9], "optB88-vdW": [0.35, 0.35, 11.0, 11.6, 11.9], "RPBE": [0.21, 0.21, 12.6, 12.8, 13.0], "log10_prefactor": 14.7}, {"step": "Mo* → Mo(s)", "reaction_energy_eV": {"rev-vdW-DF2": -1.12, "r²SCAN+rVV10": -1.18, "optB88-vdW": -1.03, "RPBE": -0.99}}]}, {"dose": "HCHO", "sum": "6 HCHO(g) + 6 C2* → 6 C2H2(g) + 6 CO(g)", "steps": [{"step": "HCHO(g) → HCHO*", "times": "6", "rev-vdW-DF2": [-2.39, 0.0, 5.2, 5.1, 5.1], "r²SCAN+rVV10": [-2.68, 0.0, 5.2, 5.1, 5.1], "optB88-vdW": [-2.33, 0.0, 5.2, 5.1, 5.1], "RPBE": [-1.57, 0.0, 5.2, 5.1, 5.1]}, {"step": "HCHO* → CH2* + O*", "times": "6", "rev-vdW-DF2": [-1.52, 0.41, 9.3, 10.0, 10.5], "r²SCAN+rVV10": [-1.65, 0.47, 8.7, 9.5, 10.1], "optB88-vdW": [-1.54, 0.39, 9.5, 10.1, 10.6], "RPBE": [-1.5, 0.42, 9.1, 9.9, 10.4], "bonds_at_the_saddle": "C–O 1.90 Å", "log10_prefactor": 13.6}, {"step": "C2* + O* → CCO*", "times": "6", "rev-vdW-DF2": [2.17, 2.7, -15.2, -10.2, -6.7], "r²SCAN+rVV10": [2.36, 2.87, -17.0, -11.7, -8.0], "optB88-vdW": [2.22, 2.74, -15.7, -10.6, -7.0], "RPBE": [1.98, 2.7, -15.2, -10.2, -6.7], "bonds_at_the_saddle": "C–O 1.58 Å", "log10_prefactor": 13.5}, {"step": "CCO* → CO* + C*", "times": "6", "rev-vdW-DF2": [-0.3, 0.84, 4.9, 6.4, 7.5], "r²SCAN+rVV10": [-0.37, 0.89, 4.4, 6.1, 7.2], "optB88-vdW": [-0.3, 0.79, 5.4, 6.9, 7.9], "RPBE": [-0.23, 0.64, 7.0, 8.2, 9.1], "bonds_at_the_saddle": "C–C 1.78 Å", "log10_prefactor": 13.9}, {"step": "CO* → CO(g)", "times": "6", "rev-vdW-DF2": [1.97, 1.97, -4.7, -1.1, 1.4], "r²SCAN+rVV10": [2.17, 2.17, -6.7, -2.8, -0.1], "optB88-vdW": [1.91, 1.91, -4.0, -0.5, 1.8], "RPBE": [1.45, 1.45, 0.9, 3.5, 5.3], "log10_prefactor": 16.2}, {"step": "CH2* → CH* + H*", "times": "6", "rev-vdW-DF2": [-0.77, 0.17, 11.3, 11.5, 11.6], "r²SCAN+rVV10": [-0.85, 0.16, 11.4, 11.5, 11.7], "optB88-vdW": [-0.77, 0.2, 11.0, 11.2, 11.4], "RPBE": [-0.75, 0.18, 11.2, 11.4, 11.5], "bonds_at_the_saddle": "C–H 1.51 Å", "log10_prefactor": 13.0}, {"step": "CH* + C* → CHC*", "times": "6", "rev-vdW-DF2": [0.0, 1.32, -1.2, 1.3, 3.0], "r²SCAN+rVV10": [0.08, 1.4, -2.0, 0.6, 2.4], "optB88-vdW": [-0.02, 1.29, -0.8, 1.6, 3.3], "RPBE": [-0.1, 1.2, 0.1, 2.4, 3.9], "bonds_at_the_saddle": "C–C 2.05 Å", "log10_prefactor": 12.9}, {"step": "CHC* + H* → C2H2*", "times": "6", "rev-vdW-DF2": [0.03, 1.1, 2.0, 4.1, 5.5], "r²SCAN+rVV10": [0.08, 1.2, 1.0, 3.2, 4.8], "optB88-vdW": [0.01, 1.11, 1.9, 4.0, 5.4], "RPBE": [-0.01, 1.1, 2.0, 4.1, 5.5], "bonds_at_the_saddle": "C–H 1.69 Å", "log10_prefactor": 13.8}, {"step": "C2H2* → C2H2(g)", "times": "6", "rev-vdW-DF2": [4.13, 4.13, -26.5, -18.9, -13.6], "r²SCAN+rVV10": [4.46, 4.46, -30.1, -21.9, -16.1], "optB88-vdW": [3.98, 3.98, -24.9, -17.6, -12.5], "RPBE": [3.41, 3.41, -18.9, -12.6, -8.2], "log10_prefactor": 17.4}]}]}, "competing_reactions": {"fastest_steps_of_each_reactant_and_ligand": {"Mo(CH2CHCHCH2)3*": [{"step": "Mo(CH2CHCHCH2)3* → Mo(CH2CHCHCH2)2(CH2CHCCH2)* + H*", "values": "as above"}, {"step": "Mo(CH2CHCHCH2)3* → Mo(CH2CHCHCH2)2* + CH2CHCHCH2*", "rev-vdW-DF2": [-0.17, 0.88, 4.5, 6.1, 7.3], "r²SCAN+rVV10": [-0.2, 0.94, 3.8, 5.6, 6.8], "optB88-vdW": [-0.26, 0.84, 4.9, 6.5, 7.6], "RPBE": [-0.35, 0.78, 5.6, 7.0, 8.0], "bonds_at_the_saddle": "Mo–C 3.18 Å", "log10_prefactor": 13.9}, {"step": "Mo(CH2CHCHCH2)3* → Mo(CH2CHCHCH2)3(g)", "rev-vdW-DF2": [6.94, 6.94, -58.4, -44.8, -35.3], "r²SCAN+rVV10": [7.72, 7.72, -66.8, -51.7, -41.1], "optB88-vdW": [6.38, 6.38, -52.4, -39.8, -31.0], "RPBE": [3.65, 3.65, -23.3, -15.8, -10.6], "log10_prefactor": 16.2}], "HCHO*": [{"step": "HCHO* → HCO* + H*", "rev-vdW-DF2": [-0.46, 0.41, 9.9, 10.5, 10.9], "r²SCAN+rVV10": [-0.49, 0.43, 9.7, 10.3, 10.8], "optB88-vdW": [-0.44, 0.43, 9.6, 10.3, 10.7], "RPBE": [-0.42, 0.42, 9.8, 10.4, 10.8], "bonds_at_the_saddle": "C–H 1.62 Å", "log10_prefactor": 14.1}, {"step": "HCHO* → CH2* + O*", "values": "as above"}, {"step": "HCHO* → HCHO(g)", "rev-vdW-DF2": [2.39, 2.39, -7.8, -3.4, -0.4], "r²SCAN+rVV10": [2.68, 2.68, -10.8, -5.9, -2.5], "optB88-vdW": [2.33, 2.33, -7.1, -2.9, 0.0], "RPBE": [1.57, 1.57, 1.0, 3.8, 5.8], "log10_prefactor": 17.6}], "CH2CHCHCH2*": [{"step": "CH2CHCHCH2* → CH2CHCCH2* + H*", "rev-vdW-DF2": [-0.56, 0.35, 10.6, 11.1, 11.4], "r²SCAN+rVV10": [-0.62, 0.37, 10.4, 10.9, 11.3], "optB88-vdW": [-0.55, 0.38, 10.3, 10.8, 11.2], "RPBE": [-0.54, 0.38, 10.3, 10.8, 11.2], "bonds_at_the_saddle": "C–H 1.64 Å", "log10_prefactor": 14.2}, {"step": "CH2CHCHCH2* → CH2CHCHCH2(g)", "rev-vdW-DF2": [2.9, 2.9, -13.1, -7.6, -3.7], "r²SCAN+rVV10": [3.27, 3.27, -17.0, -10.8, -6.5], "optB88-vdW": [2.67, 2.67, -10.7, -5.6, -2.0], "RPBE": [1.49, 1.49, 1.9, 4.8, 6.8], "log10_prefactor": 17.9}]}, "the_precursor_alone": {"about": "One dose and purge of the precursor on the clean face at 400 °C, in rev-vdW-DF2's simulation.", "gases_given_off_less_taken_up_per_nm2": {"H2(g)": 11, "Mo(CH2CHCHCH2)3(g)": -1.2, "CH2CHCHCH2(g)": 0.034}, "left_on_each_nm2": {"C2*": 6.7, "C*": 0.86}, "one_of_its_routes": "Mo(CH2CHCHCH2)3(g) → Mo(s) + 9 H2(g) + 6 C2*", "steps": [{"step": "Mo(CH2CHCHCH2)3(g) → Mo(CH2CHCHCH2)3*", "values": "as above"}, {"step": "Mo(CH2CHCHCH2)3* → Mo(CH2CHCHCH2)2(CH2CHCCH2)* + H*", "values": "as above"}, {"step": "Mo(CH2CHCHCH2)2(CH2CHCCH2)* → Mo(CH2CHCHCH2)2* + CH2CHCCH2*", "values": "as above"}, {"step": "Mo(CH2CHCHCH2)2* → Mo(CH2CHCHCH2)(CH2CHCCH2)* + H*", "values": "as above"}, {"step": "Mo(CH2CHCHCH2)(CH2CHCCH2)* → Mo(CH2CHCHCH2)* + CH2CHCCH2*", "values": "as above"}, {"step": "Mo(CH2CHCHCH2)* → Mo* + CH2CHCHCH2*", "rev-vdW-DF2": [0.05, 0.66, 5.9, 7.2, 8.2], "r²SCAN+rVV10": [0.04, 0.72, 5.4, 6.8, 7.8], "optB88-vdW": [0.04, 0.56, 7.0, 8.1, 8.9], "RPBE": [0.0, 0.56, 7.0, 8.2, 9.0], "bonds_at_the_saddle": "Mo–C 2.94 Å", "log10_prefactor": 13.1}, {"step": "CH2CHCHCH2* → CH2CHCCH2* + H*", "values": "as above"}, {"step": "CH2CHCCH2* → CH2CHCCH* + H*", "times": "3", "values": "as above"}, {"step": "CH2CHCCH* → CHCHCCH* + H*", "times": "3", "values": "as above"}, {"step": "CHCHCCH* → C2H2* + CHC*", "times": "3", "values": "as above"}, {"step": "C2H2* → CHC* + H*", "times": "3", "values": "as above"}, {"step": "CHC* → C2* + H*", "times": "6", "values": "as above"}, {"step": "2 H* → H2*, with no saddle by assumption", "times": "9", "values": "as above"}, {"step": "H2* → H2(g)", "times": "9", "values": "as above"}, {"step": "Mo* → Mo(s)", "values": "as above"}]}, "by_thermodynamics": {"about": "Each reactant's most favourable overall reaction by itself or with the film, whatever its rate, among the calculated solids and this network's gases, by rev-vdW-DF2's free energy at 300 °C.", "Mo(CH2CHCHCH2)3": {"reaction": "23 Mo(s) + Mo(CH2CHCHCH2)3(g) → 12 Mo2C(s) + 9 H2(g)", "electronic energy, and free energy at 200, 300 and 400 °C with each gas at 1 bar, in eV": {"rev-vdW-DF2": [-8.27, -14.92, -15.85, -16.83], "r²SCAN+rVV10": [-6.87, -13.52, -14.46, -15.43], "optB88-vdW": [-7.61, -14.26, -15.19, -16.16], "RPBE": [-5.24, -11.89, -12.82, -13.8]}, "agreement": "The functionals agree on the sign at 300 °C, where they differ by up to 3.03 eV, or 21% of its mean size."}, "HCHO": {"reaction": "5/2 Mo(s) + HCHO(g) → Mo2C(s) + 1/2 MoO2(s) + H2(g)", "electronic energy, and free energy at 200, 300 and 400 °C with each gas at 1 bar, in eV": {"rev-vdW-DF2": [-2.58, -2.44, -2.37, -2.32], "r²SCAN+rVV10": [-2.65, -2.51, -2.45, -2.39], "optB88-vdW": [-2.64, -2.5, -2.44, -2.39], "RPBE": [-1.71, -1.57, -1.51, -1.46]}, "agreement": "The functionals agree on the sign at 300 °C, where they differ by up to 0.94 eV, or 43% of its mean size."}}, "decomposition_in_the_gas": {"method": "Single points in Gaussian bases in our DFT code, on PBE0-D3(BJ) structures, for the single steps that a search with the learned potential OrbMol-v2 found likeliest. Saddles have transition-state theory's rates, and bonds that break without one a ceiling, from rejoining at every collision. The rates are for 10 Pa of the vapour in 100 Pa of N2, and are forward ones alone, so less is lost where the products rejoin. Surfaces, chains and routes of several steps aren't counted, and can be far faster. Against 5 measured rates of silanes' and aluminium alkyls' eliminations at high pressure, the rates were off by a mean factor of 18.1 in ωB97M-V, 19.8 in PBE0-D3(BJ) and 86.0 in r²SCAN-D4. As free-energy barriers, in ωB97M-V, 8 differences between them of over 0.2 eV (0.68 on average) were 29% off, and 100% had the right sign. So ωB97M-V missed our pass mark (tenfold, with differences under 50% off and 85% right in sign). No transition metal's rate was checked, nor the slowing at low pressure. These rates aren't in the simulation.", "Mo(CH2CHCHCH2)3": {"fastest_at_400_°C": "Mo(CH2CHCHCH2)3 → Mo(CH2CHCHCH2)2 + CH2CHCHCH2", "doubts": ["Some of these results are doubtful; see the notes after them."], "log10 of a ceiling on the calculated channels' forward rate per second at 200, 300 and 400 °C": {"ωB97M-V": [4.3, 6.0, 6.5], "PBE0-D3(BJ)": [4.0, 5.9, 6.5], "r²SCAN-D4": [4.0, 5.9, 6.5], "ωB97M(2)": [-1.0, 2.9, 5.4], "CCSD(T)": [1.0, 4.5, 6.1]}, "notes_on_the_results": {"doubts": ["The fastest channel, Mo(CH2CHCHCH2)3 → Mo(CH2CHCHCH2)2 + CH2CHCHCH2, needs a change of spin, so its real rate may be lower by many powers of ten.", "ωB97M-V's energy of Mo(CH2CHCHCH2)3 → Mo(CH2CHCHCH2)2 + CH2CHCHCH2 is 32 kJ/mol below CCSD(T)'s 198 (both electronic), so the main value is unsure.", "The energy of Mo(CH2CHCHCH2)3 → Mo(CH2CHCHCH2)2 + CH2CHCHCH2 by ωB97M(2) lies 47 kJ/mol outside the other functionals' 165 to 169 (all electronic). Either side may be wrong."]}}, "HCHO": {"fastest_at_400_°C": "HCHO → CO + H2", "log10 of the calculated channels' forward rate per second at 200, 300 and 400 °C": {"ωB97M-V": [-27.2, -20.6, -16.0], "PBE0-D3(BJ)": [-26.6, -20.1, -15.5], "r²SCAN-D4": [-25.1, -18.9, -14.5], "ωB97M(2)": [-28.1, -21.3, -16.5], "CCSD(T)": [-27.1, -20.5, -15.9]}}}}, "simulated_growth": {"about": "Simulated every 25 °C. Growth is the metal's atoms a nm² in the last cycle, and counts from 0.15. It's unlimited, as in chemical vapour deposition, if it's over 30 or if a dose of the precursor by itself still deposits over a quarter as much after 200 to 1,900 s of it, on the shared steps, which lack any traps or routes that this cycle's add. That deposit may then still be changing, by tenfold or more. What one reactant deposits otherwise is named at about that share, and etching is a net loss of the metal. Such rates assume an endless supply of gas. Self-limited growth needn't be saturated, since the cycle may clear the residues that stop a reactant by itself. A window is where growth is self-limited, the metal's share of the deposit is within 9 at.% of the film's, the precursor doesn't go on depositing with its residues, and no foreign solid is named. One is named only if it's favoured at the end of every dose (in unlimited growth, of the precursor's), among the elements and the incomplete set of compounds, nearly all binary, that were calculated. The face also has to hold over one atom a nm² of each of its foreign elements, even if only in whole ligands, so a solid may be favoured within a window too. Of several, the one that gains most for each of its atoms is named, though another may be more stable. Wherever growth passed those tests as self-limited, up to five cycles were also run with the precursor's dose 100 times as long, and likewise with that of any co-reactant with Al or Zn. The precursor's part of a deposit is its metal, and that co-reactant's is all the rest. Unless that part was then under 4.5 atoms a nm², or under 7.5 times the usual growth, whole runs followed with the dose 10 and 100 times as long, and one that swings gives its mean. A rise from one length to the next is steep if each usual dose's length adds over 0.15 atoms a nm², and over a quarter of the usual growth. Growth doesn't count as self-limited where that part passes 45 atoms a nm² (80 for the precursor on a metal, with a co-reactant of Si or B, or with one of Al or Zn where the precursor alone deposits under 0.15) with or after a steep rise, even if it then levels off. Where the hundredfold dose gave under 45, but over 13.5 and over 22.5 times the usual growth, a dose 1,000 times as long was run too, which counts only if its own rise is steep. All those runs start from the clean face, which a longer dose can poison sooner, so a rise can be missed. The amounts are given up to 400 °C, and not for the further runs. All four functionals put every checked deposition from a halide, a carbonyl or RuO4 too far uphill, by about half of its enthalpy's mean size, so a lack of growth, or etching, may be false even where they agree.", "doubt": "As the precursor lands, a ligand already lets go of much of its hold on the metal, so its binding includes that, and its first barriers aren't those of the whole molecule. Whether a search finds such a form is partly chance, and can make similar precursors' binding differ by over 2 eV. The precursor's carbon has no sink in the model's main runs, so any that stays shuts the face, and limits the growth by assumption. A lack of deposition by the precursor alone, or a window's upper end, is therefore no sign that it's stable. In the other limit, if its carbon can also become graphite with no barrier, which may be too easy, the precursor alone first goes on depositing at 125 °C in rev-vdW-DF2. Only bare C atoms and chains become graphite, so any other fragments can jam the face, and delay that by over 100 K. In rev-vdW-DF2, r²SCAN+rVV10 and optB88-vdW the equations couldn't be integrated at some temperatures up to 400 °C, which count as giving no growth. Near or below the simulated amounts of O*, DFT's layers rebuild the face or react, so their saturation is unsure, and a real face may go on reacting.", "rev-vdW-DF2": {"outcomes": {"50 to 200 °C": "no growth of Mo, with solid C favoured", "225 to 300 °C": "the equations couldn't be integrated", "325 to 475 °C": "no growth of Mo, with solid C favoured", "500 to 650 °C": "self-limited growth, with solid C favoured"}, "°C": [100, 150, 200, 350, 400], "Mo in a cycle": [0, 0, 0, 0, 0.0051], "Mo from the precursor alone, with no sink for its carbon": [0.028, 0, 0, 0, 0], "Mo from the precursor alone, if its residues can form solids, and its carbon graphite, with no barrier": [0.13, 3.5, 5.6, 130000, 130000], "C left in broken ligands by its first dose": [9.1, 14, 14, 14, 14], "at_400_°C_where_the_cycles_give_no_growth": {"left_on_each_nm2": {"O*": 14, "C2*": 6.7, "C*": 0.87}, "most_limiting_step": "C2* + O* → CCO*, in the dose and purge of HCHO. Its barrier on the bare face is 2.70 eV. Made ten times faster both ways, it raises the growth a few cycles later from 0.0051 to 0.01, the most of 33 tried that pile up no residue. Over the last 20 of 200 more cycles the mean growth is 0.01 with that haste, and 0.0051 without."}}, "r²SCAN+rVV10": {"outcomes": {"50 to 275 °C": "no growth of Mo, with solid C favoured", "300 to 400 °C": "the equations couldn't be integrated", "425 to 550 °C": "no growth of Mo, with solid C favoured", "575 to 650 °C": "self-limited growth, with solid C favoured"}, "°C": [100, 150, 200, 250], "Mo in a cycle": [0, 0, 0, 0], "Mo from the precursor alone, with no sink for its carbon": [0, 0, 0, 0], "Mo from the precursor alone, if its residues can form solids, and its carbon graphite, with no barrier": [0, 3.4, 3.5, 8.1], "C left in broken ligands by its first dose": [8.7, 11, 14, 14], "at_275_°C_where_the_cycles_give_no_growth": {"left_on_each_nm2": {"O*": 14, "C2*": 7.0, "H*": 0.58, "C*": 0.25}}}, "optB88-vdW": {"outcomes": {"50 to 200 °C": "no growth of Mo, with solid C favoured", "225 to 300 °C": "the equations couldn't be integrated", "325 to 475 °C": "no growth of Mo, with solid C favoured", "500 to 650 °C": "self-limited growth, with solid C favoured"}, "°C": [100, 150, 200, 350, 400], "Mo in a cycle": [0, 0, 0, 0, 0.0069], "Mo from the precursor alone, with no sink for its carbon": [0, 0, 0, 0, 0], "Mo from the precursor alone, if its residues can form solids, and its carbon graphite, with no barrier": [2.7, 3.7, 780, 130000, 130000], "C left in broken ligands by its first dose": [14, 14, 14, 14, 14], "at_400_°C_where_the_cycles_give_no_growth": {"left_on_each_nm2": {"O*": 14, "C2*": 6.6, "C*": 1.0}, "most_limiting_step": "C2* + O* → CCO*, in the dose and purge of HCHO. Its barrier on the bare face is 2.74 eV. Made ten times faster both ways, it raises the growth a few cycles later from 0.0069 to 0.018, the most of 31 tried that pile up no residue. Over the last 20 of 200 more cycles the mean growth is 0.018 with that haste, and 0.0069 without."}}, "RPBE": {"outcomes": {"50 to 650 °C": "no growth of Mo, with solid C favoured"}, "°C": [100, 150, 200, 250, 300, 350, 400], "Mo in a cycle": [0, 0, 0, 0, 0, 0, 0], "Mo from the precursor alone, with no sink for its carbon": [0, 0, 0, 0, 0, 0, 0], "Mo from the precursor alone, if its residues can form solids, and its carbon graphite, with no barrier": [4.9, 120, 2100, 20000, 110000, 130000, 130000], "C left in broken ligands by its first dose": [12, 12, 12, 12, 12, 12, 12], "at_400_°C_where_the_cycles_give_no_growth": {"left_on_each_nm2": {"C2*": 6.8, "O*": 2.1, "C*": 0.72}}}, "rev-vdW-DF2, if every adsorbate crowds every other": {"50 to 175 °C": "no growth of Mo, with solid C favoured", "200 to 600 °C": "no growth of Mo, with solid MoO2 favoured", "625 to 650 °C": "no growth of Mo"}}, "one_simulated_cycle": {"about": "Cycle 7 of rev-vdW-DF2's simulation at 500 °C, on each nm². Only the largest amounts are given.", "doses": [{"dose": "Mo(CH2CHCHCH2)3", "gases_given_off_less_taken_up": {"H2(g)": 1.8, "CO(g)": 1.6, "Mo(CH2CHCHCH2)3(g)": -0.22, "CH2CHCHCH2(g)": 0.085}, "left_after_its_purge": {"O*": 11, "C2*": 5.6, "C*": 1.9}}, {"dose": "HCHO", "gases_given_off_less_taken_up": {"HCHO(g)": -2800000, "H2(g)": 2800000, "CO(g)": 2800000, "CO2(g)": 6.3, "C2H2(g)": 4.3, "H2O(g)": 0.01}, "left_after_its_purge": {"O*": 12, "C2*": 5.1, "C*": 2.0}}]}, "simulated_window_up_to_400_°C": {"rev-vdW-DF2": "none", "r²SCAN+rVV10": "none", "optB88-vdW": "none", "RPBE": "none", "agreement": "No functional has one.", "rev-vdW-DF2, if every adsorbate crowds every other": "none"}}